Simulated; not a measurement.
{"formula": "C17H13BrN4O2S", "space_group": "P-1", "property": "effective masses", "method": {"name": "r²SCAN+rVV10 without spin–orbit coupling or phonons, as the bare bands' conductivity masses, averaged over each edge's carriers at 300 K", "program": "The DFT code and BoltzTraP2 26.3.1"}, "notes": ["A carrier's mass is the harmonic mean over directions.", "The distance to the next band is the least at one k-point, among the states within 0.1 eV of the edge.", "A density-of-states mass gives the effective density of states at 300 K, and can lie under the conductivity mass where a band isn't parabolic.", "Values are capped at 50 mₑ. A heavier mass is only rough, and the interpolation's noise can make it far too light.", "Coordinates of k are in the reciprocal axes of the conventional cell.", "The remaining notes are on the crystal's structure and ground state.", "In a crystal of molecules, the gap in r²SCAN+rVV10 was typically 35 to 45% narrower than by G₀W₀ in our tests."], "structure": {"cell": {"a": 3.855, "b": 13.593, "c": 16.243, "alpha": 113.94, "beta": 93.94, "gamma": 93.99}, "sites": [["C", "2i", 0.0088, 0.0156, 0.3078], ["C", "2i", 0.0745, 0.802, 0.5919], ["C", "2i", 0.0854, 0.1814, 0.4805], ["C", "2i", 0.1141, 0.8859, 0.6787], ["C", "2i", 0.1713, 0, 0.38], ["C", "2i", 0.188, 0.3058, 0.0587], ["C", "2i", 0.203, 0.6954, 0.5707], ["C", "2i", 0.2103, 0.0834, 0.4664], ["C", "2i", 0.2402, 0.3356, 0.9878], ["C", "2i", 0.2703, 0.2046, 0.0499], ["C", "2i", 0.3663, 0.5233, 0.6914], ["C", "2i", 0.3744, 0.2662, 0.9097], ["C", "2i", 0.4052, 0.1337, 0.9735], ["C", "2i", 0.4198, 0.5637, 0.6191], ["C", "2i", 0.4294, 0.2957, 0.8346], ["C", "2i", 0.4584, 0.165, 0.9038], ["C", "2i", 0.4739, 0.3696, 0.7255], ["H", "2i", 0.0269, 0.0505, 0.759], ["H", "2i", 0.0805, 0.3593, 0.1185], ["H", "2i", 0.1067, 0.2456, 0.5479], ["H", "2i", 0.1728, 0.4144, 0.9939], ["H", "2i", 0.2546, 0.877, 0.7351], ["H", "2i", 0.2515, 0.7127, 0.7041], ["H", "2i", 0.2626, 0.9223, 0.368], ["H", "2i", 0.2875, 0.5035, 0.5549], ["H", "2i", 0.3341, 0.0725, 0.5235], ["H", "2i", 0.3016, 0.4323, 0.3899], ["H", "2i", 0.4072, 0.6119, 0.3886], ["H", "2i", 0.4328, 0.8885, 0.1559], ["H", "2i", 0.4695, 0.0552, 0.9678], ["O", "2i", 0.2296, 0.5725, 0.7601], ["O", "2i", 0.2287, 0.6313, 0.4914], ["N", "2i", 0.2866, 0.6662, 0.6391], ["N", "2i", 0.4175, 0.7267, 0.3011], ["N", "2i", 0.4431, 0.7679, 0.2386], ["N", "2i", 0.4852, 0.4248, 0.6715], ["S", "2i", 0.3282, 0.4177, 0.8318], ["Br", "2i", 0.1867, 0.1594, 0.1441]], "relaxed_in": "r²SCAN+rVV10", "starting_structure": "a measured one from the Crystallography Open Database"}, "values": {"electron_mass_mₑ": 11, "electron_masses_by_direction_mₑ": {"at 8° from the normal to the bc plane": 4.5, "at 5° from b": 20, "at 4° from the normal to the ab plane": "over 50"}, "electron_density_of_states_mass_mₑ": 5.4, "effective_density_of_conduction_states_at_300_K_per_cm3": 3.1e+20, "conduction_bottom_at": "zone-boundary point k = (0, 0, 0.5)", "distance_to_the_next_conduction_band_eV": 0.2, "hole_mass_mₑ": 9.6, "hole_masses_by_direction_mₑ": {"along a": 3.6, "at 3° from b": 30, "at 2° from the normal to the ab plane": "over 50"}, "hole_density_of_states_mass_mₑ": 5.9, "effective_density_of_valence_states_at_300_K_per_cm3": 3.6e+20, "valence_top_at": "Γ", "distance_to_the_next_valence_band_eV": 0.01}, "ground_state": {"method": "r²SCAN+rVV10", "program": "dft", "energy_above_hull_meV_per_atom": 257, "magnetic_order": "none"}, "notes_on_the_results": {"notes": ["Electrons, whose edge lies at the zone-boundary point k = (0, 0, 0.5): 4.51 mₑ at 8° from the normal to the bc plane, 20.2 at 5° from b and 150 at 4° from the normal to the ab plane, with a harmonic mean of 10.8. Their density-of-states mass, with all bands and valleys, is 5.40 mₑ. At the edge's own wavevector, the next band lies 0.26 eV higher. Among the states within 0.1 eV of the edge, that vertical distance falls to about 0.20 eV.", "The valence band comes within 0.02 eV of its top at the zone-boundary point k = (0, 0, 0.5) too.", "Holes, whose edge lies at Γ: 3.62 mₑ along a, 29.9 at 3° from b and 430 at 2° from the normal to the ab plane, with a harmonic mean of 9.60. Their band comes within 0.02 eV of that edge at the zone-boundary point k = (0, 0, 0.5), where the gap counts as direct. Their density-of-states mass, with all bands and valleys, is 5.91 mₑ. At the edge's own wavevector, the next band lies 0.06 eV lower. Among the states within 0.1 eV of the edge, that vertical distance falls to about 0.01 eV.", "The remaining notes are on the crystal's structure and ground state.", "Its volume ends 5% smaller than in the measured structure from which it began. The calculation leaves out thermal and zero-point expansion."], "on_the_method": {"known_error": "We have no test on crystals of molecules or on bands as narrow as its electrons' and holes', whose masses depend strongly on the functional, and whose real carriers often hop as small polarons."}}, "run_times": {"this_property": ["r²SCAN+rVV10 single point with band energies, 4 runs (76 atoms, 20 k-points): from 16 s (bands at 43 k-points) to 2.2 min (bands at 320 k-points) on 16 vCPUs, summing to 5.1 min.", "BoltzTraP2, band interpolation and Boltzmann transport (76 atoms, 6 bands, 56 irreducible k-points): 2 s on 4 vCPUs (Intel Xeon).", "Together these used 82 vCPU-minutes."]}}